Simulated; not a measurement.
{"series": "dissociative adsorption, as the site changes (reaction: GeH₄(g) → GeH₃* + H*; crystal: Si; face: (110); cover of the other sites: H)", "what_changes": "the site", "about": "These values are gathered from the members' own records, and the series may have further members that aren't given here. A pair of members is compared in the methods that have both. The methods disagree on it if two put it in opposite orders, each by more than any stated margin, and it's otherwise too close to tell if one is within that margin. Signs are counted likewise. A percentage is null where the mean size is within the margin. Agreement between methods doesn't show that they're right.", "quantities": [{"quantity": "the barrier from the lowest earlier minimum on the surface to the saddle, in eV", "methods_and_checks": [{"for": ["at two bonded surface atoms (bare Si and bare Si)"], "about": "Plane-wave PAW DFT on slabs in the DFT code, with no zero-point terms. A learned potential proposed the structures, r²SCAN+rVV10 converged them, and any other method is a single point on those. This sort of step missed our check against measurements. Against 3 measured activation energies of hydrides' and HCl's sticking on Si(001) and Ge(001), with zero-point terms added and the lowest of our mechanisms for each, r²SCAN+rVV10 was off by 0.33 eV on average (98% of their mean size), and too low in each. On the same structures the error was 0.26 eV (77%) in HSE06-D3(BJ), 0.21 eV (62%) in rev-vdW-DF2, 0.19 eV (57%) in RPBE. An apparent activation energy of sticking is only a rough measure of the saddle's energy from the gas. RPBE has no dispersion term, so can put a state that dispersion binds, as it does a large adsorbed molecule, far too high. The methods' agreement is therefore also counted without it. A value “on a cluster” is a hybrid's on the slab, corrected to the named method on a cluster that is cut from it, and so isn't independent of that hybrid's."}, {"for": ["at two top atoms that face each other across a trough (bare Si and bare Si)"], "about": "Plane-wave PAW DFT on slabs in the DFT code, with no zero-point terms. A learned potential proposed the structures, r²SCAN+rVV10 converged them, and any other method is a single point on those. This sort of step missed our check against measurements. Against 3 measured activation energies of hydrides' and HCl's sticking on Si(001) and Ge(001), with zero-point terms added and the lowest of our mechanisms for each, r²SCAN+rVV10 was off by 0.33 eV on average (98% of their mean size), and too low in each. On the same structures the error was 0.26 eV (77%) in HSE06-D3(BJ), 0.21 eV (62%) in rev-vdW-DF2, 0.19 eV (57%) in RPBE. An apparent activation energy of sticking is only a rough measure of the saddle's energy from the gas. RPBE has no dispersion term, so can put a state that dispersion binds, as it does a large adsorbed molecule, far too high. The methods' agreement is therefore also counted without it."}], "members": [{"member": "at two bonded surface atoms (bare Si and bare Si)", "r²SCAN+rVV10": 0.44, "CCSD(T) on a cluster": 0.55, "HSE06-D3(BJ)": 0.44, "rev-vdW-DF2": 0.47, "RPBE": 0.41, "ωB97M-V on a cluster": 0.55}, {"member": "at two top atoms that face each other across a trough (bare Si and bare Si)", "note": "Its own record lists a doubt. Its saddle is very loose, or another motion's.", "r²SCAN+rVV10": 0.1, "HSE06-D3(BJ)": 0.07, "rev-vdW-DF2": 0.01, "RPBE": 0.16}], "agreement": {"margin": 0.03, "all methods but CCSD(T) on a cluster and RPBE and ωB97M-V on a cluster": {"on_each_member's_sign": {"agree": 1, "disagree": 0, "too_close_to_tell": 1}, "on_each_pair's_order": {"agree": 1, "disagree": 0}}, "all methods": {"on_each_member's_sign": {"agree": 1, "disagree": 0, "too_close_to_tell": 1}, "on_each_pair's_order": {"agree": 1, "disagree": 0}}, "HSE06-D3(BJ) against r²SCAN+rVV10": {"on_each_member's_sign": {"agree": 2, "disagree": 0}, "on_each_pair's_order": {"agree": 1, "disagree": 0}, "mean_difference": -0.015, "mean_absolute_difference_as_percent_of_the_mean_size": 5.6, "mean_absolute_difference_in_changes_between_members_as_percent_of_their_mean_size": 8.8}, "rev-vdW-DF2 against r²SCAN+rVV10": {"on_each_member's_sign": {"agree": 1, "disagree": 0, "too_close_to_tell": 1}, "on_each_pair's_order": {"agree": 1, "disagree": 0}, "mean_difference": -0.03, "mean_absolute_difference_as_percent_of_the_mean_size": 22.2, "mean_absolute_difference_in_changes_between_members_as_percent_of_their_mean_size": 35.3}, "RPBE against r²SCAN+rVV10": {"on_each_member's_sign": {"agree": 2, "disagree": 0}, "on_each_pair's_order": {"agree": 1, "disagree": 0}, "mean_difference": 0.015, "mean_absolute_difference_as_percent_of_the_mean_size": 16.7, "mean_absolute_difference_in_changes_between_members_as_percent_of_their_mean_size": 26.5}}}, {"quantity": "the largest rise on the whole way from the reactants to the products, any desorption included, in eV", "methods_and_checks": [{"for": ["at two bonded surface atoms (bare Si and bare Si)"], "about": "Plane-wave PAW DFT on slabs in the DFT code, with no zero-point terms. A learned potential proposed the structures, r²SCAN+rVV10 converged them, and any other method is a single point on those. This sort of step missed our check against measurements. Against 3 measured activation energies of hydrides' and HCl's sticking on Si(001) and Ge(001), with zero-point terms added and the lowest of our mechanisms for each, r²SCAN+rVV10 was off by 0.33 eV on average (98% of their mean size), and too low in each. On the same structures the error was 0.26 eV (77%) in HSE06-D3(BJ), 0.21 eV (62%) in rev-vdW-DF2, 0.19 eV (57%) in RPBE. An apparent activation energy of sticking is only a rough measure of the saddle's energy from the gas. RPBE has no dispersion term, so can put a state that dispersion binds, as it does a large adsorbed molecule, far too high. The methods' agreement is therefore also counted without it. A value “on a cluster” is a hybrid's on the slab, corrected to the named method on a cluster that is cut from it, and so isn't independent of that hybrid's."}, {"for": ["at two top atoms that face each other across a trough (bare Si and bare Si)"], "about": "Plane-wave PAW DFT on slabs in the DFT code, with no zero-point terms. A learned potential proposed the structures, r²SCAN+rVV10 converged them, and any other method is a single point on those. This sort of step missed our check against measurements. Against 3 measured activation energies of hydrides' and HCl's sticking on Si(001) and Ge(001), with zero-point terms added and the lowest of our mechanisms for each, r²SCAN+rVV10 was off by 0.33 eV on average (98% of their mean size), and too low in each. On the same structures the error was 0.26 eV (77%) in HSE06-D3(BJ), 0.21 eV (62%) in rev-vdW-DF2, 0.19 eV (57%) in RPBE. An apparent activation energy of sticking is only a rough measure of the saddle's energy from the gas. RPBE has no dispersion term, so can put a state that dispersion binds, as it does a large adsorbed molecule, far too high. The methods' agreement is therefore also counted without it."}], "members": [{"member": "at two bonded surface atoms (bare Si and bare Si)", "r²SCAN+rVV10": 0.44, "CCSD(T) on a cluster": 0.55, "HSE06-D3(BJ)": 0.44, "rev-vdW-DF2": 0.47, "RPBE": 0.52, "ωB97M-V on a cluster": 0.55}, {"member": "at two top atoms that face each other across a trough (bare Si and bare Si)", "note": "Its own record lists a doubt. Its saddle is very loose, or another motion's.", "r²SCAN+rVV10": 0.1, "HSE06-D3(BJ)": 0.07, "rev-vdW-DF2": 0.01, "RPBE": 0.25}], "agreement": {"margin": 0.03, "all methods but CCSD(T) on a cluster and RPBE and ωB97M-V on a cluster": {"on_each_member's_sign": {"agree": 1, "disagree": 0, "too_close_to_tell": 1}, "on_each_pair's_order": {"agree": 1, "disagree": 0}}, "all methods": {"on_each_member's_sign": {"agree": 1, "disagree": 0, "too_close_to_tell": 1}, "on_each_pair's_order": {"agree": 1, "disagree": 0}}, "HSE06-D3(BJ) against r²SCAN+rVV10": {"on_each_member's_sign": {"agree": 2, "disagree": 0}, "on_each_pair's_order": {"agree": 1, "disagree": 0}, "mean_difference": -0.015, "mean_absolute_difference_as_percent_of_the_mean_size": 5.6, "mean_absolute_difference_in_changes_between_members_as_percent_of_their_mean_size": 8.8}, "rev-vdW-DF2 against r²SCAN+rVV10": {"on_each_member's_sign": {"agree": 1, "disagree": 0, "too_close_to_tell": 1}, "on_each_pair's_order": {"agree": 1, "disagree": 0}, "mean_difference": -0.03, "mean_absolute_difference_as_percent_of_the_mean_size": 22.2, "mean_absolute_difference_in_changes_between_members_as_percent_of_their_mean_size": 35.3}, "RPBE against r²SCAN+rVV10": {"on_each_member's_sign": {"agree": 2, "disagree": 0}, "on_each_pair's_order": {"agree": 1, "disagree": 0}, "mean_difference": 0.115, "mean_absolute_difference_as_percent_of_the_mean_size": 42.6, "mean_absolute_difference_in_changes_between_members_as_percent_of_their_mean_size": 20.6}}}, {"quantity": "the saddle's energy from the gas, in eV", "methods_and_checks": [{"for": ["at two bonded surface atoms (bare Si and bare Si)"], "about": "Plane-wave PAW DFT on slabs in the DFT code, with no zero-point terms. A learned potential proposed the structures, r²SCAN+rVV10 converged them, and any other method is a single point on those. This sort of step missed our check against measurements. Against 3 measured activation energies of hydrides' and HCl's sticking on Si(001) and Ge(001), with zero-point terms added and the lowest of our mechanisms for each, r²SCAN+rVV10 was off by 0.33 eV on average (98% of their mean size), and too low in each. On the same structures the error was 0.26 eV (77%) in HSE06-D3(BJ), 0.21 eV (62%) in rev-vdW-DF2, 0.19 eV (57%) in RPBE. An apparent activation energy of sticking is only a rough measure of the saddle's energy from the gas. RPBE has no dispersion term, so can put a state that dispersion binds, as it does a large adsorbed molecule, far too high. The methods' agreement is therefore also counted without it. A value “on a cluster” is a hybrid's on the slab, corrected to the named method on a cluster that is cut from it, and so isn't independent of that hybrid's."}, {"for": ["at two top atoms that face each other across a trough (bare Si and bare Si)"], "about": "Plane-wave PAW DFT on slabs in the DFT code, with no zero-point terms. A learned potential proposed the structures, r²SCAN+rVV10 converged them, and any other method is a single point on those. This sort of step missed our check against measurements. Against 3 measured activation energies of hydrides' and HCl's sticking on Si(001) and Ge(001), with zero-point terms added and the lowest of our mechanisms for each, r²SCAN+rVV10 was off by 0.33 eV on average (98% of their mean size), and too low in each. On the same structures the error was 0.26 eV (77%) in HSE06-D3(BJ), 0.21 eV (62%) in rev-vdW-DF2, 0.19 eV (57%) in RPBE. An apparent activation energy of sticking is only a rough measure of the saddle's energy from the gas. RPBE has no dispersion term, so can put a state that dispersion binds, as it does a large adsorbed molecule, far too high. The methods' agreement is therefore also counted without it."}], "members": [{"member": "at two bonded surface atoms (bare Si and bare Si)", "r²SCAN+rVV10": 0.05, "CCSD(T) on a cluster": 0.21, "HSE06-D3(BJ)": -0.04, "rev-vdW-DF2": 0.11, "RPBE": 0.52, "ωB97M-V on a cluster": 0.13}, {"member": "at two top atoms that face each other across a trough (bare Si and bare Si)", "note": "Its own record lists a doubt. Its saddle is very loose, or another motion's.", "r²SCAN+rVV10": -0.08, "HSE06-D3(BJ)": -0.22, "rev-vdW-DF2": -0.27, "RPBE": 0.25}], "agreement": {"margin": 0.03, "all methods but CCSD(T) on a cluster and RPBE and ωB97M-V on a cluster": {"on_each_member's_sign": {"agree": 1, "disagree": 1}, "on_each_pair's_order": {"agree": 1, "disagree": 0}}, "all methods": {"on_each_member's_sign": {"agree": 0, "disagree": 2}, "on_each_pair's_order": {"agree": 1, "disagree": 0}}, "HSE06-D3(BJ) against r²SCAN+rVV10": {"on_each_member's_sign": {"agree": 1, "disagree": 1}, "on_each_pair's_order": {"agree": 1, "disagree": 0}, "mean_difference": -0.115, "mean_absolute_difference_as_percent_of_the_mean_size": 176.9, "mean_absolute_difference_in_changes_between_members_as_percent_of_their_mean_size": 38.5}, "rev-vdW-DF2 against r²SCAN+rVV10": {"on_each_member's_sign": {"agree": 2, "disagree": 0}, "on_each_pair's_order": {"agree": 1, "disagree": 0}, "mean_difference": -0.065, "mean_absolute_difference_as_percent_of_the_mean_size": 192.3, "mean_absolute_difference_in_changes_between_members_as_percent_of_their_mean_size": 192.3}, "RPBE against r²SCAN+rVV10": {"on_each_member's_sign": {"agree": 1, "disagree": 1}, "on_each_pair's_order": {"agree": 1, "disagree": 0}, "mean_difference": 0.4, "mean_absolute_difference_as_percent_of_the_mean_size": 615.4, "mean_absolute_difference_in_changes_between_members_as_percent_of_their_mean_size": 107.7}}}, {"quantity": "the adsorption energy, in eV", "methods_and_checks": [{"for": ["at two bonded surface atoms (bare Si and bare Si)"], "about": "Plane-wave PAW DFT on slabs in the DFT code, with no zero-point terms. A learned potential proposed the structures, r²SCAN+rVV10 converged them, and any other method is a single point on those. This sort of step missed our check against measurements. Against 3 measured activation energies of hydrides' and HCl's sticking on Si(001) and Ge(001), with zero-point terms added and the lowest of our mechanisms for each, r²SCAN+rVV10 was off by 0.33 eV on average (98% of their mean size), and too low in each. On the same structures the error was 0.26 eV (77%) in HSE06-D3(BJ), 0.21 eV (62%) in rev-vdW-DF2, 0.19 eV (57%) in RPBE. An apparent activation energy of sticking is only a rough measure of the saddle's energy from the gas. RPBE has no dispersion term, so can put a state that dispersion binds, as it does a large adsorbed molecule, far too high. The methods' agreement is therefore also counted without it. A value “on a cluster” is a hybrid's on the slab, corrected to the named method on a cluster that is cut from it, and so isn't independent of that hybrid's."}, {"for": ["at two top atoms that face each other across a trough (bare Si and bare Si)"], "about": "Plane-wave PAW DFT on slabs in the DFT code, with no zero-point terms. A learned potential proposed the structures, r²SCAN+rVV10 converged them, and any other method is a single point on those. This sort of step missed our check against measurements. Against 3 measured activation energies of hydrides' and HCl's sticking on Si(001) and Ge(001), with zero-point terms added and the lowest of our mechanisms for each, r²SCAN+rVV10 was off by 0.33 eV on average (98% of their mean size), and too low in each. On the same structures the error was 0.26 eV (77%) in HSE06-D3(BJ), 0.21 eV (62%) in rev-vdW-DF2, 0.19 eV (57%) in RPBE. An apparent activation energy of sticking is only a rough measure of the saddle's energy from the gas. RPBE has no dispersion term, so can put a state that dispersion binds, as it does a large adsorbed molecule, far too high. The methods' agreement is therefore also counted without it."}], "members": [{"member": "at two bonded surface atoms (bare Si and bare Si)", "r²SCAN+rVV10": -0.39, "CCSD(T) on a cluster": -0.34, "HSE06-D3(BJ)": -0.49, "rev-vdW-DF2": -0.36, "RPBE": 0.11, "ωB97M-V on a cluster": -0.42}, {"member": "at two top atoms that face each other across a trough (bare Si and bare Si)", "note": "Its own record lists a doubt.", "r²SCAN+rVV10": -0.18, "HSE06-D3(BJ)": -0.29, "rev-vdW-DF2": -0.18, "RPBE": 0.09}], "agreement": {"margin": 0.03, "all methods but CCSD(T) on a cluster and RPBE and ωB97M-V on a cluster": {"on_each_member's_sign": {"agree": 2, "disagree": 0}, "on_each_pair's_order": {"agree": 1, "disagree": 0}}, "all methods": {"on_each_member's_sign": {"agree": 0, "disagree": 2}, "on_each_pair's_order": {"agree": 0, "disagree": 0, "too_close_to_tell": 1}}, "HSE06-D3(BJ) against r²SCAN+rVV10": {"on_each_member's_sign": {"agree": 2, "disagree": 0}, "on_each_pair's_order": {"agree": 1, "disagree": 0}, "mean_difference": -0.105, "mean_absolute_difference_as_percent_of_the_mean_size": 36.8, "mean_absolute_difference_in_changes_between_members_as_percent_of_their_mean_size": 4.8}, "rev-vdW-DF2 against r²SCAN+rVV10": {"on_each_member's_sign": {"agree": 2, "disagree": 0}, "on_each_pair's_order": {"agree": 1, "disagree": 0}, "mean_difference": 0.015, "mean_absolute_difference_as_percent_of_the_mean_size": 5.3, "mean_absolute_difference_in_changes_between_members_as_percent_of_their_mean_size": 14.3}, "RPBE against r²SCAN+rVV10": {"on_each_member's_sign": {"agree": 0, "disagree": 2}, "on_each_pair's_order": {"agree": 0, "disagree": 0, "too_close_to_tell": 1}, "mean_difference": 0.385, "mean_absolute_difference_as_percent_of_the_mean_size": 135.1, "mean_absolute_difference_in_changes_between_members_as_percent_of_their_mean_size": 109.5}}}, {"quantity": "the reaction energy, in eV", "methods_and_checks": [{"for": ["at two bonded surface atoms (bare Si and bare Si)"], "about": "Plane-wave PAW DFT on slabs in the DFT code, with no zero-point terms. A learned potential proposed the structures, r²SCAN+rVV10 converged them, and any other method is a single point on those. This sort of step missed our check against measurements. Against 3 measured activation energies of hydrides' and HCl's sticking on Si(001) and Ge(001), with zero-point terms added and the lowest of our mechanisms for each, r²SCAN+rVV10 was off by 0.33 eV on average (98% of their mean size), and too low in each. On the same structures the error was 0.26 eV (77%) in HSE06-D3(BJ), 0.21 eV (62%) in rev-vdW-DF2, 0.19 eV (57%) in RPBE. An apparent activation energy of sticking is only a rough measure of the saddle's energy from the gas. RPBE has no dispersion term, so can put a state that dispersion binds, as it does a large adsorbed molecule, far too high. The methods' agreement is therefore also counted without it. A value “on a cluster” is a hybrid's on the slab, corrected to the named method on a cluster that is cut from it, and so isn't independent of that hybrid's."}, {"for": ["at two top atoms that face each other across a trough (bare Si and bare Si)"], "about": "Plane-wave PAW DFT on slabs in the DFT code, with no zero-point terms. A learned potential proposed the structures, r²SCAN+rVV10 converged them, and any other method is a single point on those. This sort of step missed our check against measurements. Against 3 measured activation energies of hydrides' and HCl's sticking on Si(001) and Ge(001), with zero-point terms added and the lowest of our mechanisms for each, r²SCAN+rVV10 was off by 0.33 eV on average (98% of their mean size), and too low in each. On the same structures the error was 0.26 eV (77%) in HSE06-D3(BJ), 0.21 eV (62%) in rev-vdW-DF2, 0.19 eV (57%) in RPBE. An apparent activation energy of sticking is only a rough measure of the saddle's energy from the gas. RPBE has no dispersion term, so can put a state that dispersion binds, as it does a large adsorbed molecule, far too high. The methods' agreement is therefore also counted without it."}], "members": [{"member": "at two bonded surface atoms (bare Si and bare Si)", "r²SCAN+rVV10": -2.5, "CCSD(T) on a cluster": -2.53, "HSE06-D3(BJ)": -2.58, "rev-vdW-DF2": -2.26, "RPBE": -1.79, "ωB97M-V on a cluster": -2.53}, {"member": "at two top atoms that face each other across a trough (bare Si and bare Si)", "note": "Its own record lists a doubt.", "r²SCAN+rVV10": -2.49, "HSE06-D3(BJ)": -2.65, "rev-vdW-DF2": -2.47, "RPBE": -1.97}], "agreement": {"margin": 0.03, "all methods but CCSD(T) on a cluster and RPBE and ωB97M-V on a cluster": {"on_each_member's_sign": {"agree": 2, "disagree": 0}, "on_each_pair's_order": {"agree": 0, "disagree": 0, "too_close_to_tell": 1}}, "all methods": {"on_each_member's_sign": {"agree": 2, "disagree": 0}, "on_each_pair's_order": {"agree": 0, "disagree": 0, "too_close_to_tell": 1}}, "HSE06-D3(BJ) against r²SCAN+rVV10": {"on_each_member's_sign": {"agree": 2, "disagree": 0}, "on_each_pair's_order": {"agree": 0, "disagree": 0, "too_close_to_tell": 1}, "mean_difference": -0.12, "mean_absolute_difference_as_percent_of_the_mean_size": 4.8, "mean_absolute_difference_in_changes_between_members_as_percent_of_their_mean_size": null}, "rev-vdW-DF2 against r²SCAN+rVV10": {"on_each_member's_sign": {"agree": 2, "disagree": 0}, "on_each_pair's_order": {"agree": 0, "disagree": 0, "too_close_to_tell": 1}, "mean_difference": 0.13, "mean_absolute_difference_as_percent_of_the_mean_size": 5.2, "mean_absolute_difference_in_changes_between_members_as_percent_of_their_mean_size": null}, "RPBE against r²SCAN+rVV10": {"on_each_member's_sign": {"agree": 2, "disagree": 0}, "on_each_pair's_order": {"agree": 0, "disagree": 0, "too_close_to_tell": 1}, "mean_difference": 0.615, "mean_absolute_difference_as_percent_of_the_mean_size": 24.6, "mean_absolute_difference_in_changes_between_members_as_percent_of_their_mean_size": null}}}]}